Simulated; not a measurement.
{"fragment": "SiH3SiH2SiH2", "formula": "Si3H7", "covered_by": "Cl*, 10 in the cell, or 6.3 a nm²", "face": "PtSi(011)", "about": "Part of a network of reactions for the thermal atomic layer deposition of PtSi on itself. The slab was cut from the crystal at rev-vdW-DF2's lattice (a = 5.657, b = 3.626, c = 5.967 Å), and is 8.2 Å thick, with its lowest 50% of atoms held and Si outermost. In rev-vdW-DF2 it had the lowest surface energy of 37 endings of 9 low-index faces that aren't polar, each in its smallest cell, at chemical potentials midway between those of the film's equilibria with its two neighbouring solids. In rev-vdW-DF2's tests of this slab with Cl, CO and an adatom, a finer k-mesh than the energies' moved an energy of adsorption by up to 0.02 eV (1.4%), and more held layers by 0.11 eV (9.7%), where the percentages are of those energies' mean size.", "method": "Plane-wave PAW DFT in our DFT code. rev-vdW-DF2 made the structures and vibrations, from starts that learned potentials proposed, and r²SCAN+rVV10, optB88-vdW and RPBE are single points on those structures. optB88-vdW is close kin to rev-vdW-DF2, so their agreement shows little. RPBE has no dispersion, so it binds large fragments too weakly, to the slab and to each other. A star marks what is adsorbed. Energies are electronic, with no zero-point energy unless they say so. PET-MAD ran with D3 dispersion. The slab is Pt48Si48, with its lowest 48 atoms held, in a cell of 1.58 nm² by 27.5 Å, with a dipole correction. Its k-mesh is 2×2 shifted for structures and 2×2 shifted for energies, which are extrapolated from a Gaussian smearing of 0.2 eV. Each energy had a search for lower electronic states. rev-vdW-DF2's also tested for a magnet, and the other methods have spin only where it found one. In a bond or a structure the slab's atoms are marked (s) and the layer's (l), and z is from the slab's highest atom under the layer alone. Atoms count as bonded within 1.22 times the sum of their covalent radii plus 0.1 Å, and hollows of different stacking aren't told apart. Wavenumbers are with the slab held still, so by the reduced mass the stretch of a bond to one of its atoms is too low, by up to about half where that atom is much the lighter. The layer is held still too, so the stretch of a heavy atom's bond to one of its light atoms can be several times too low. The layer's copies are spectators, and whatever the equation names is added to them. Every structure has that same count, which stay whole on the slab but are arranged anew, and its energy is taken against the layer alone, as its own search arranged it, which needn't be the lowest way. What is added can squeeze the spectators into the rest of a small cell, which can cost more than on a wide face at this coverage. Only a metal atom that is added, bare or in a complex, may bond to spectators, and not if one of its ligands is their like. Any other bond to one counts as another species, and so as another step. Whether such a layer would form, or last at a process's temperature, isn't tested here.", "the_layer_alone_in_rev-vdW-DF2": {"copies_by_their_bonds": {"Cl to 1 Si": 8, "Cl to 1 Pt and 1 Si": 2}}, "known_errors": ["Against 9 binding energies of H, O and small molecules on Ru, Rh and Ir, derived from measurements, the mean absolute error was 0.33 eV (29% of the mean size) in rev-vdW-DF2, 0.49 (43%) in r²SCAN+rVV10, 0.33 (29%) in optB88-vdW and 0.29 (25%) in RPBE. In rev-vdW-DF2, all of them were too strong. RPBE's error is mostly that of NH₃ and two alkanes, which it binds too weakly or not at all. In rev-vdW-DF2, 7 differences between them of over 0.2 eV (0.61 on average) were 25% off, and 100% had the right sign. So rev-vdW-DF2 missed our pass mark (0.2 eV and 25%, with differences under 50% off and 85% right in sign). Trends between faces are barely tested. No measured case had a halogen, a precursor or a large ligand, or was on Mo or a compound.", "That check is of clean faces. Among spectators only two values were checked, water's binding among O on Ru and CO's barrier to burning among O on Rh (with 0.44 of a layer, against the measured 0.5), and the mean absolute error was 0.18 eV (20% of the mean size) in rev-vdW-DF2, 0.33 (37%) in r²SCAN+rVV10, 0.18 (21%) in optB88-vdW and 0.27 (30%) in RPBE. These are too few for a pass.", "A lower arrangement may exist. A fragment that is no step's reactant has seldom had such a start.", "Of 161 random states and tops on covered faces, a search twice as long from another seed found one lower by over 0.1 eV for 29 (18%), by 1.12 eV at most, and only a higher one for 25. It found one for 1 of the 2 that had none.", "In 14 random cases with no spin in the narrower cells, VASP's r²SCAN+rVV10 gave the saddles' heights over their two ends within 0.008 eV of this program's on average (1.0% of their mean size), and 0.04 eV at worst."], "search": "The learned potential PET-MAD relaxed 120 starts, and then 64 changes to the lowest. Some were set aside, as it bonded to a spectator (10 starts); a spectator rose out of contact with the slab (6 starts); it broke up (1 start). Another learned potential relaxed the lowest again. DFT relaxed 5 of the proposed structures.", "reaction": "3 SiH4(g) → SiH3SiH2SiH2* + 2.5 H2(g)", "its_energy_eV": {"covered": {"rev-vdW-DF2": -0.01, "r²SCAN+rVV10": -0.02, "optB88-vdW": 0.1, "RPBE": 1.46, "range": "1.48 eV, 372% of their mean size (0.12 eV without RPBE)", "signs": "too near zero to tell"}, "clean": {"rev-vdW-DF2": -1.06, "r²SCAN+rVV10": -1.19, "optB88-vdW": -1.08, "RPBE": -0.27}}, "rise_from_the_clean_face_eV": {"rev-vdW-DF2": 1.05, "r²SCAN+rVV10": 1.17, "optB88-vdW": 1.18, "RPBE": 1.72, "range": "0.67 eV, 52% of their mean size (0.13 eV without RPBE)", "signs": "agree"}, "in_rev-vdW-DF2": {"bonded": "Si to 2 Pt; H to 1 Pt", "bonded_on_the_clean_face": "Si to 1 Si", "bonds_to_the_slab_Å": {"Si1–Pt(s)": [2.38, 2.76], "H2–Pt(s)": [1.85]}, "own_bonds_Å": {"Si1–H2": 1.64, "Si1–H3": 1.49, "Si1–Si4": 2.37, "Si4–H5": 1.49, "Si4–H6": 1.5, "Si4–Si7": 2.36, "Si7–H8": 1.49, "Si7–H9": 1.49, "Si7–H10": 1.49}, "bader_charge_e": 0.59, "bader_charges_e": {"Si1": 1.42, "Si4": 1.42, "Si7": 2.0}, "work_function_eV": {"the_layer_alone": 5.53, "with_it": 5.23}, "wavenumbers_cm-1": "49 52 88 96 108 135 188 265 355 401 438 488 501 560 656 665 765 793 840 885 914 917 1085 1401 2118 2132 2149 2165 2172 2183", "to_the_nearest_spectators_Å": ["H5–Cl(l) 2.98", "H2–Cl(l) 3.17", "Si4–Cl(l) 3.32"], "structure_Å": "Si1 0.00 0.00 0.87; H2 0.57 -1.53 0.72; H3 1.19 0.90 0.90; Si4 -0.68 -0.08 3.14; H5 -2.15 0.09 3.33; H6 -0.27 -1.43 3.62; Si7 0.55 1.60 4.23; H8 -0.16 2.91 4.12; H9 1.91 1.72 3.62; H10 0.69 1.23 5.67; Pt(s) -1.17 0.29 -1.19; Pt(s) 1.03 -1.67 -1.07; Cl(l) -4.27 0.27 1.24; Cl(l) 2.14 -4.13 1.62; Cl(l) -2.40 -2.27 1.32"}, "run_times": ["a search for a fragment's layers with the learned potential PET-MAD (120 atoms): 2,849 s on 16 vCPUs (AMD EPYC).", "anneals by molecular dynamics, and relaxations with a learned potential, and not DFT (106 atoms): 111 s on one shared H100.", "relaxations with a learned potential, and not DFT, 2 runs (106 to 116 atoms): 1 s each on one shared H100.", "rev-vdW-DF2 relaxation of a slab in our DFT code, 10 runs (106 to 116 atoms): 118 to 587 s each on 16 vCPUs (AMD EPYC, Intel Xeon).", "rev-vdW-DF2 single point on a slab in our DFT code, with a search for lower electronic states, 4 runs (106 to 116 atoms): 56 to 606 s each on 16 vCPUs (AMD EPYC, Intel Xeon).", "a search for a fragment's poses with the learned potential PET-MAD (106 atoms): 234 s on 16 vCPUs (AMD EPYC).", "a search for a fragment's poses among spectators with the learned potential PET-MAD (116 atoms): 603 s on 16 vCPUs (AMD EPYC).", "r²SCAN+rVV10 single point on a slab in our DFT code, with a search for lower electronic states, 2 runs (106 to 116 atoms): 173 to 271 s each on 16 vCPUs (AMD EPYC).", "optB88-vdW single point on a slab in our DFT code, with a search for lower electronic states, 2 runs (106 to 116 atoms): 67 to 74 s each on 16 vCPUs (AMD EPYC, Intel Xeon).", "RPBE single point on a slab in our DFT code, with a search for lower electronic states, 2 runs (106 to 116 atoms): 40 to 47 s each on 16 vCPUs (AMD EPYC, Intel Xeon).", "rev-vdW-DF2 force constants of an adsorbate by finite differences in our DFT code, 2 runs (116 atoms): 644 to 1,707 s each on 16 vCPUs (AMD EPYC, Intel Xeon)."]}